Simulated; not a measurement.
{"formula": "Rh2CuSn", "space_group": "Fm-3m", "property": "relaxed structure and ground state", "method": {"name": "r²SCAN", "program": "ABINIT 10.8.3", "in_general": "The crystal is relaxed with density functional theory in ABINIT, a plane-wave PAW code, using r²SCAN, a meta-GGA functional, with spin. DFT starts from a learned potential's guess (PET-MAD or PET-OMat) where that lies near the starting structure, and from the starting structure too where the guess goes far. A few collinear magnetic orders are tried wherever a moment survives, and the relaxation keeps the starting symmetry unless such an order lowers it. All this is at 0 K, for perfectly ordered crystals, without zero-point energy, spin–orbit coupling, a Hubbard U or long-range dispersion forces. ABINIT's PAW files are the JTH set, which was made with PBE.", "caveats": ["Grey tin, the reference for Sn, really lies about 0.02 eV per atom below white tin, the metal (Mehl et al., arXiv:2010.07168), and r²SCAN makes that 0.13. So a metal's formation energy can be about 0.1 eV too high for each Sn atom, as our fit to measured intermetallics also finds, with a wide scatter. That changes its energy above competing phases only as far as elemental Sn is one of those competing phases."]}, "notes": ["Grey tin, the reference for Sn, really lies about 0.02 eV per atom below white tin, the metal (Mehl et al., arXiv:2010.07168), and r²SCAN makes that 0.13. So a metal's formation energy can be about 0.1 eV too high for each Sn atom, as our fit to measured intermetallics also finds, with a wide scatter. That changes its energy above competing phases only as far as elemental Sn is one of those competing phases."], "structure": {"cell": {"a": 6.158}, "sites": [["Rh", "8c", 0.25, 0.25, 0.25], ["Cu", "4a", 0, 0, 0], ["Sn", "4b", 0.5, 0.5, 0.5]], "relaxed_in": "r²SCAN", "starting_structure": "a measured one from the Crystallography Open Database", "before_relaxation": {"space_group": "Fm-3m", "cell": {"a": 6.146}, "sites": [["Rh", "8c", 0.25, 0.25, 0.25], ["Cu", "4a", 0, 0, 0], ["Sn", "4b", 0.5, 0.5, 0.5]]}}, "values": {"volume_Å3_per_atom": 14.59, "density_g_per_cm3": 11.04, "formation_energy_eV_per_atom": -0.366, "band_gap_eV": 0.0, "magnetic_order": "none"}, "measured": ["Measured at an unlisted temperature: a = 6.146 Å (Suits, Solid State Communications 18, 423, 1976; COD 1525353). The relaxed volume is 0.6% larger."], "notes_on_the_results": {"notes": ["Relaxed Rh₂CuSn: space group Fm-3m, 4 atoms in the primitive cell, 14.59 Å³ per atom, 11.04 g/cm³", "Neighbours: Rh has 4 Cu at 2.67 Å, 4 Sn at 2.67 Å and 6 Rh at 3.08 Å. Cu has 8 Rh at 2.67 Å and 6 Sn at 3.08 Å. Sn has 8 Rh at 2.67 Å and 6 Cu at 3.08 Å.", "Formation energy: −0.366 eV per atom, from fcc Rh (space group Fm-3m), fcc Cu (space group Fm-3m) and grey Sn (space group Fd-3m).", "Magnetism: no moments. No lower state came from starting with parallel spins.", "Band gap (r²SCAN): none, so it is a metal. The density of states at the Fermi level, averaged over about 0.1 eV, is 0.39 per eV per atom."]}, "run_times": {"this_calculation": ["ABINIT, r²SCAN single point, 3 runs (4 atoms, light settings): from 56 s (432 k-points) to 1.9 min (432 k-points, spin-polarised) on 16 vCPUs, summing to 4.7 min.", "The learned potential PET-OMat, finite-difference Hessian to precondition DFT's relaxation, 2 runs (4 atoms): 8 s each on 4 vCPUs (Intel Xeon).", "ABINIT, r²SCAN relaxation, 2 runs (4 atoms, 2 steps): 94 s (7×7×7 k-mesh) and 2.4 min (12×12×12 k-mesh) on 16 vCPUs (AMD EPYC).", "ABINIT, r²SCAN single point with band energies (4 atoms, 9×9×9 k-mesh, bands at 72 k-points): 1.9 min on 16 vCPUs (AMD EPYC).", "Together these used 2.8 vCPU-hours."]}}